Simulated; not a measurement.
{"formula": "Zn2As2O7", "space_group": "C2/c", "property": "band gap under pressure", "method": {"name": "r²SCAN, from cells of slightly less and more volume with the shape and atoms relaxed, at 0 K", "program": "dft", "known_error": "In our tests of r²SCAN on nine mostly stiff crystals without moments, the gap's dE/d ln V was on average 1.0 eV from the measured one and its dE/dP 7 meV per GPa, though a soft crystal's error per GPa can be many times that."}, "notes": ["The remaining notes are on the crystal's structure and ground state.", "The gap in r²SCAN is typically 20 to 30% too narrow, by our tests."], "structure": {"cell": {"a": 20.171, "b": 8.422, "c": 9.659, "beta": 100.04}, "sites": [["Zn", "8f", 0.0158, 0.1853, 0.0377], ["Zn", "8f", 0.164, 0.3152, 0.1651], ["Zn", "8f", 0.1845, 0.3136, 0.7078], ["As", "8f", 0.0684, 0.4832, 0.8679], ["As", "8f", 0.0984, 0.0017, 0.3135], ["As", "8f", 0.2408, 0.0186, 0.539], ["O", "4e", 0, 0.5942, 0.25], ["O", "8f", 0.0315, 0.0123, 0.8956], ["O", "8f", 0.0517, 0.3473, 0.4411], ["O", "8f", 0.0861, 0.3337, 0.984], ["O", "8f", 0.0925, 0.1597, 0.2056], ["O", "8f", 0.1159, 0.1611, 0.7331], ["O", "8f", 0.1306, 0.4986, 0.7728], ["O", "8f", 0.1603, 0.0617, 0.4535], ["O", "8f", 0.2071, 0.4916, 0.5785], ["O", "8f", 0.2372, 0.1544, 0.1243], ["O", "8f", 0.2443, 0.3263, 0.3517]], "relaxed_in": "r²SCAN", "starting_structure": "a measured one from the Crystallography Open Database"}, "values": {"gap_slope_with_pressure_meV_per_GPa": 25.4, "gap_slope_with_log_volume_eV": -2.06, "least_direct_gap_slope_with_log_volume_eV": -2.86, "hydrostatic_bulk_modulus_GPa": 81.4}, "ground_state": {"method": "r²SCAN", "program": "dft", "energy_above_hull_meV_per_atom": 0, "band_gap_eV": 2.82, "magnetic_order": "none"}, "notes_on_the_results": {"notes": ["With 2% less and more volume (steps of 0.02 in ln V), and the shape and atoms relaxed, the pressure changes by +1.64 and −1.61 GPa, which is a bulk modulus of 81.4 GPa. Each 1% of volume changes a by 0.39%, b by 0.22% and c by 0.28%, and the angles too.", "The r²SCAN gap changes by +40 meV when squeezed and by −43 meV when stretched, so dE/d ln V is −2.06 eV and dE/dP is 25.4 meV per GPa.", "The least direct gap changes by +57 meV when squeezed and by −57 meV when stretched, so its dE/d ln V is −2.86 eV and its dE/dP is 35.2 meV per GPa."]}, "run_times": {"this_property": ["r²SCAN relaxation in a fixed cell, 7 runs (66 atoms, 50 k-points): from 56 s (4 steps) to 2.8 min (6 steps) on 16 vCPUs, summing to 13 min.", "r²SCAN single point with band energies, 3 runs (66 atoms, 15 k-points, bands at 31 k-points): 42 to 53 s each on 16 vCPUs (Intel Xeon), summing to 2.3 min.", "Together these used 4.1 vCPU-hours."]}}